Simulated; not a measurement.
{"formula": "MgRhPdSn", "space_group": "F-43m", "property": "Bader charges", "method": {"name": "r²SCAN, with Bader's analysis of the density", "program": "our DFT code", "known_error": "In our tests on over 100 crystals, our DFT code's and VASP's mean charges of an element differed by 0.01 e in the median, and by about 0.3 e at most, in perchlorates, where our DFT code's match a calculation with all the electrons."}, "notes": ["A Bader charge is not an oxidation state: in a salt it's usually smaller, and in an alloy it also counts how the atoms share the space.", "Our own script averages the atoms' charges, and gives any maximum of the density on a bond between two like atoms of a non-metal or metalloid to those atoms.", "Electrons between the atoms, as in an electride, count as an atom's unless the density has a maximum there.", "The values leave out spin–orbit coupling."], "structure": {"cell": {"a": 6.364}, "sites": [["Mg", "4a", 0, 0, 0], ["Rh", "4c", 0.25, 0.25, 0.25], ["Pd", "4d", 0.75, 0.75, 0.75], ["Sn", "4b", 0.5, 0.5, 0.5]], "relaxed_in": "r²SCAN", "starting_structure": "a calculated one from the Alexandria database"}, "values": {"mean_charges_e": {"Mg": 1.62, "Rh": -1.13, "Pd": -0.91, "Sn": 0.43}, "mean_basin_volumes_Å3": {"Mg": 5.3, "Rh": 21.3, "Pd": 20.1, "Sn": 17.8}}, "ground_state": {"method": "r²SCAN", "program": "our DFT code", "energy_above_hull_meV_per_atom": 45, "magnetic_order": "none"}, "run_times": {"this_property": ["Our DFT code, r²SCAN single point with Bader charges (4 atoms, 15×15×15 k-mesh): 15 s on 4 vCPUs (AMD EPYC)."]}}